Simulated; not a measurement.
{"film": "amorphous In–Zn oxide (In:Zn = 2:1)", "defect": "one added F", "series": "Added F atoms in amorphous In–Zn oxide (In:Zn = 2:1), from site to site", "method": "Plane-wave PAW DFT in our DFT code, at the one k-point (¼, ¼, ¼) and at the film's own fixed lattice. r²SCAN found the structures, with the middle of a smooth cutoff at 330 eV in the searches and then at 540 eV. HSE06, DD-PBE0 and HISS are single points at those structures, at 510 eV. DD-PBE0 has 1/ε∞ = 0.246 of exact exchange, by the film's calculated ε∞, and HISS is a double range-separated hybrid. An even number of electrons was relaxed without spin, and then tested for a lower magnetic state in r²SCAN, but not in the hybrids. \"HSE06, relaxed\" is no single point, but has each structure converged again in HSE06. At each charge DFT relaxed starting structures about the site. Where a first round of those gave a form of the wanted sort, with an even number of electrons, a learned potential proposed more. The lowest form of that sort was taken, which needn't be the lowest in the cell. Where hops were searched, it then settled, step by step, into any lower minimum that it reaches with its charge kept, either over less than 0.2 eV or, if that minimum is no hop away, by a way no higher than its lowest hop. The film wasn't annealed about it. Only the ion F⁻ was searched, between the film's atoms or in the place of an O that it pushes out. The first starts lay within about 3.5 Å of the chosen O, and were followed wherever they relaxed to. A formation energy has the Fermi level at the same method's conduction edge, counts F from ½F₂ at rest, and has Kumagai and Oba's correction for a charge's images. The edges are from a 2×2×2 mesh through Γ. Electrons that spread over more than a quarter of the atoms are the band's, and give no value. Atoms' charges and spins, lengths and harmonic wavenumbers are r²SCAN's, the last with all but the defect's own atoms held. A free energy adds the ideal gases, those atoms' modes and an O₂'s spin states, less the chosen O's three modes for each O of the film that those atoms include or replace, and no other change in the film's vibrations or edges. To see whether the glass itself had relaxed, each of r²SCAN's forms was undone and relaxed, which can miss a gain. A form one hop away wasn't, and may include one. It's the end of a hop that was recorded, and others may end lower. In, Ga and Zn count as bonded to O, F or N within 2.65, 2.35 and 2.5 Å, and to Cl within 0.35 more. Two anions are bonded within 2.1 Å, or 2.3 with Cl. A metal's count of O leaves out an added O₂. Its bond to O is broken or made if it passes that length by 0.15 Å on both sides. Coordinates are in Å from the middle of the defect's anions, or from the O that has most of a lone hole, as are a form's distances to the chosen site and to other forms. The film's change leaves out any atom that is added or taken out, with its bonds.", "film's_making": "The film is modelled by 8 cubic, periodic and stoichiometric cells of 168 atoms, with no surface and no hydrogen of their own. A learned potential cooled each from a melt, at 30 K/ps from 1,900 to 700 K, at no pressure. Most compositions were cooled more slowly, but those like this one then tend to crystallise. r²SCAN relaxed the cells to zero pressure, though a cube keeps a shear stress of about 1 GPa, and aged them: it put a vacancy (neutral, and +2) or a proton at each O, or a hydride beside each metal atom, relaxed, undid that and relaxed again, and kept any form that was over 0.04 eV lower with no O–O or metal–metal bond. A wider search can still find lower ones. A sputtered or ALD film isn't made so, and its structure may differ.", "known_errors": "At 30 sites of ten such defects in three compositions, r²SCAN's search was repeated with up to twice the starts and other random shakes. Of their 55 forms, 51 kept their energy within 0.05 eV. The other four differed by 0.3 to 0.5 eV (20 to 35% of r²SCAN's mean gap), two each way, so a search can miss a lower form. In cells four times as large, relaxed again in r²SCAN at the lower cutoff and with no new search, 55 formation energies moved by 0.13 eV, and 39 levels by 0.12 (root mean squares; both about 9% of that gap). Those of charged added O, of two holes and of two trapped electrons moved by up to 0.5. At the same structures, 16 r²SCAN levels differed in VASP by 0.04 eV, and 47 formation energies by 0.08 (root mean squares; 3 and 6% of that gap).", "lab_check": "No energy or level of this defect in an amorphous film was compared with a measurement, so those and their trends with composition are unchecked. In crystals, the enthalpies of making ZnF₂ and GaF₃ from their metals' oxides and F₂, with O₂ given off, were compared with measured ones, at 298 K and with r²SCAN's harmonic modes. HSE06's were 2.5% off (0.05 eV for each F; a root mean square), within our bar of 0.2 eV, r²SCAN's and DD-PBE0's 3%, and HISS's 6%. HSE06's gap of amorphous InGaZnO₄ is 21% under measured ones, and DD-PBE0's and HISS's are 8 to 9% over.", "cell": {"atoms": "In48 Zn24 O96", "side_Å": 13.03, "film's_density_g/cm³": 6.48}, "site": "cell 3, site 147, an O that was chosen at random, apart from its cell's others", "cell's_gap_eV": {"r²SCAN": 0.89, "HSE06": 1.87, "DD-PBE0": 2.52, "HISS": 2.75, "HSE06, relaxed": 1.94}, "calculated_static_permittivity_in_the_correction": 14.2, "charges": [{"charge": "−1", "starting_structures": "45", "it_is": "a fluoride ion", "its_anions": [{"atom": "F", "its_metals_(and_how_many_O_each_has)": "In at 2.15 Å (5 O), In at 2.29 Å (4 O)", "Bader_charge_e": -0.82}], "from_the_chosen_site_Å": 5.5, "film's_change": {"furthest_move": "O by 1.24 Å", "move_over_0.5_Å": "2 O", "bonds_made": "1 Zn–O"}, "atoms_within_3.5_Å_xyz": "F 0.00 0.00 0.00; In 1.84 0.58 -0.94; In -1.31 1.42 1.23; O 0.40 0.45 -2.61; O -1.21 -2.38 -0.74; O 0.10 0.91 2.63; In 0.78 -2.70 -0.24; O 2.48 -1.50 -0.33; O -1.10 2.68 -0.37; O 0.66 -2.15 1.88; O -2.34 -0.36 1.74; In -0.79 -1.29 -2.57; In -2.89 -1.19 -0.09; O 2.92 0.85 0.88; Zn 1.77 1.78 2.10; O -2.59 -0.33 -1.99; O 1.51 2.70 -1.19; In -0.63 -1.04 3.10", "its_own_atoms'_wavenumbers_cm⁻¹": [358, 234, 205], "formation_energy_eV": {"r²SCAN": -3.25, "HSE06": -3.2, "DD-PBE0": -3.5, "HISS": -3.93, "HSE06, relaxed": -3.23}, "of_which_the_images'_correction_in_r²SCAN_eV": 0.08, "to_add_for_a_free_energy_eV": {"against": "1 bar of F₂", "100 °C": 0.32}}], "note_on_the_runs": "A run of rough relaxations has up to four, with the time of all and the steps of the longest.", "run_times": ["rough r²SCAN relaxations of a search, in our DFT code, 14 runs (168 to 169 atoms): 55 to 1,787 s each on 4 vCPUs (AMD EPYC, Intel Xeon).", "relaxations with a learned potential, and not DFT (169 atoms): 6 s on one shared H100.", "r²SCAN relaxation and single point, in our DFT code, 2 runs (168 to 169 atoms): 194 to 217 s each on 8 vCPUs (AMD EPYC).", "single points in HSE06, DD-PBE0, HISS, with the search for lower states, in our DFT code (169 atoms): 44 s on one H100.", "HSE06 relaxation and single point, in our DFT code (169 atoms): 23 s on one H100.", "r²SCAN force constants by finite differences, in our DFT code, 2 runs (168 to 169 atoms): 161 to 504 s each on 8 vCPUs (AMD EPYC, Intel Xeon).", "the molecule F₂ in each method, with its modes, in our DFT code (2 atoms): 208 s on 8 vCPUs (AMD EPYC 9755).", "single points in HSE06, DD-PBE0, HISS, with the search for lower states, in our DFT code (168 atoms): 38 s on one H200.", "HSE06 relaxation and single point, in our DFT code (168 atoms): 24 s on one H200.", "single points in r²SCAN, HSE06, DD-PBE0, HISS, with the search for lower states, in our DFT code (168 atoms): 136 s on one H200.", "single points in HSE06, with the search for lower states, in our DFT code (168 atoms): 44 s on one H200."]}